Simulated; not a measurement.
{"material": "amorphous SiO₂/largely crystalline HfO₂ with an oxide layer of 75% Y and 25% Nb", "family": "dipole layers between amorphous silica and largely crystalline hafnia", "design": {"dopant": "Nb", "codopant": "Y", "share": 75}, "added_cations_1e14_per_cm2": {"Nb": 1.81, "Y": 5.44}, "method": "Learned potentials made this structure. NEP89 quenched the two films, and PET-MAD relaxed them, and then, with every mass set to 25 u, melted the middle of the stack at 5000 K, held it at 3200 K for 4.5 ps, cooled it to 1400 K in 9 ps and then to 100 K, and relaxed it. r²SCAN at 500 eV (PAW, Γ point, dipole correction) then relaxed it for up to 12 steps, towards 0.12 eV/Å. Atoms tagged 0 stayed where the potentials put them, and those tagged 2 moved as one body. The undoped stacks' and crystalline oxides' values were calculated beforehand in the DFT code, with the same PAW files. A threshold shift is the vacuum step of a blank, which is the same stack with a layer of HfO₂, less this stack's.", "check_against_measurements": "This method missed its check: for six elements, differences between mean shifts were 0.32 V off, where 0.25 was allowed and predicting no change gives 0.44. That supports a large change's direction, and not its size. The other quantities are unchecked. No measured shift was compared for Nb. Measured with Y alone, in other stacks: −0.14 V for 0.1 nm of its oxide, and −0.22 V for 0.7 nm (Zheng et al., IEEE Transactions on Electron Devices, 2022).", "limits": "There is no silicon channel, gate metal or fixed charge, and the layer was put at the interface by hand. The potentials have no explicit long-range electrostatics. PET-MAD's energies favour large dipoles more than r²SCAN's do, so it probably exaggerates differences between layers. The slab's free faces can set its gap. The melt's height is fixed by an assumed volume for each oxide, which the added thickness mostly repeats.", "note": "This is one small glass. Its step scatters from glass to glass by 0.6 to 1.2 V, depending on the layer, so only the mean of many is a prediction. A state's shares are as the DFT code divides it among the atoms, and another division would give other shares.", "zero_of_the_shifts": "The blank only adds HfO₂ to HfO₂, which should shift nothing, yet its vacuum step lies 0.26 ± 0.05 V from that of the stack with no layer, for an unknown cause. So the zero of these shifts is unsure by about that much, and those from the blank were mostly more negative than the measured ones.", "threshold_shift_of_all_cells_V": {"mean": -0.374, "standard_error": 0.071, "cells": 128, "mean_from_the_stack_with_no_layer": -0.109}, "r2SCAN": {"vacuum_step_hafnia_less_silica_eV": -1.033, "slab_gap_eV": 3.162, "highest_filled_state_shares": {"O": 0.95, "Si": 0.0, "Hf": 0.05, "Y": 0.0, "Nb": 0.0}, "lowest_empty_state_shares": {"O": 0.33, "Si": 0.01, "Hf": 0.04, "Y": 0.04, "Nb": 0.59}, "threshold_shift_V": -0.395, "largest_force_left_eV_per_angstrom": 0.054, "dopants": {"Nb": {"effective_coordination_number": 4.39, "oxygen_bond_angstrom": 1.911, "share_of_its_oxygens_on_Si": 0.44, "share_of_its_oxygens_on_Hf": 0.22}, "Y": {"effective_coordination_number": 5.45, "oxygen_bond_angstrom": 2.304, "share_of_its_oxygens_on_Si": 0.54, "share_of_its_oxygens_on_Hf": 0.43}}, "Si_O_Si_bridges": 41, "oxygens_on_one_Si": 14, "O_O_bonds": 0}, "structure_from_the_learned_potentials": {"cell_angstrom": [10.5, 10.5, 29.0], "elements": "O Si Si Si O O O Si O O O Si Si O Si O Si Si Si O Si O O Si O O O Si Si O O O O O Si O O Si O O Si O O O O Si O O Si O O O O Si O Si O O O Si Si O O Si O O O O O O O O O O O O O O O Hf O O O Hf O O O Hf O O Hf O Hf O O O O Hf O O O Hf O O Hf O O Hf Hf Hf O O O Hf O Hf O O O O O Hf Hf Hf Hf O O O Hf Hf O O Hf O O O Hf Hf Hf O Hf O O O Y O O O O Y O O O O O Y O Y Nb Y Nb O O O O Y", "tags": "0011110000011011100100011010011000111010011111001101010011111000110111101221211111121212122121112112222112212112212122121212211112221222112122211111111111111111111111", "positions_angstrom": [[3.377, 3.662, 5.706], [4.443, 4.417, 6.69], [7.262, 6.671, 8.838], [6.838, 8.631, 13.007], [0.476, 0.242, 13.694], [6.137, 8.269, 14.453], [4.053, 10.207, 8.155], [3.452, 9.07, 7.152], [10.32, 10.194, 5.52], [0.429, 7.787, 6.803], [9.6, 4.135, 7.018], [6.43, 3.343, 13.131], [4.31, 0.488, 9.57], [0.727, 4.237, 5.062], [4.593, 1.49, 14.324], [3.623, 1.965, 9.706], [4.254, 9.739, 12.271], [1.226, 7.245, 8.151], [0.24, 4.218, 8.136], [5.373, 1.277, 15.726], [5.361, 7.169, 6.634], [0.87, 9.965, 7.975], [9.397, 2.346, 5.029], [9.604, 8.591, 9.898], [0.365, 1.478, 9.896], [4.699, 8.564, 6.248], [8.257, 2.128, 9.919], [9.644, 3.925, 5.431], [10.428, 0.563, 8.65], [7.762, 9.92, 13.168], [9.294, 10.066, 9.261], [4.219, 6.012, 6.567], [7.773, 5.666, 7.662], [6.551, 6.678, 5.642], [2.872, 5.3, 12.145], [5.834, 3.327, 10.016], [10.184, 3.9, 9.611], [0.819, 9.331, 6.475], [6.855, 2.159, 12.057], [2.749, 7.837, 7.99], [1.814, 3.294, 5.909], [8.398, 7.718, 9.259], [7.559, 7.278, 12.48], [5.508, 8.752, 12.052], [6.469, 4.835, 12.554], [6.782, 7.944, 15.944], [6.019, 4.172, 6.298], [0.948, 5.666, 8.248], [6.724, 2.044, 10.416], [5.924, 0.731, 9.87], [9.992, 1.498, 7.396], [9.8, 8.679, 11.481], [1.41, 1.772, 5.499], [4.234, 3.487, 9.74], [2.364, 9.515, 6.024], [7.235, 5.285, 6.152], [4.888, 0.473, 13.125], [3.61, 4.443, 10.92], [0.516, 7.89, 9.451], [9.757, 2.562, 10.422], [7.498, 5.84, 11.772], [4.112, 3.984, 8.215], [5.928, 7.349, 8.162], [10.37, 1.303, 5.815], [6.965, 5.898, 10.241], [9.807, 2.68, 12.023], [1.483, 3.366, 7.507], [3.026, 9.183, 13.204], [3.688, 10.124, 10.804], [8.989, 5.195, 11.939], [1.497, 3.645, 16.842], [8.346, 4.826, 5.036], [1.212, 0.814, 16.309], [3.383, 5.289, 22.154], [10.382, 0.038, 22.15], [8.591, 1.347, 20.36], [6.882, 7.816, 21.963], [5.118, 1.788, 20.27], [7.017, 6.596, 18.25], [3.415, 7.772, 19.82], [5.08, 9.055, 19.015], [1.533, 1.219, 20.171], [3.52, 6.658, 18.141], [10.383, 3.815, 23.539], [10.123, 1.434, 18.239], [8.631, 2.521, 23.911], [8.766, 3.844, 19.936], [1.633, 1.152, 22.433], [8.864, 3.856, 17.107], [5.132, 7.774, 23.919], [3.383, 3.814, 23.536], [5.183, 6.651, 20.278], [5.134, 1.151, 22.433], [2.214, 6.05, 16.114], [3.341, 1.081, 18.226], [5.478, 7.032, 16.393], [3.381, 2.563, 21.95], [8.514, 10.354, 17.634], [2.084, 6.583, 11.624], [1.636, 4.962, 23.97], [3.383, 0.036, 22.147], [8.633, 6.407, 22.45], [1.632, 2.521, 23.904], [5.01, 4.331, 16.326], [1.9, 5.326, 18.352], [8.633, 10.218, 23.967], [10.384, 5.291, 22.158], [6.901, 7.889, 19.846], [10.382, 9.071, 23.546], [10.296, 2.657, 16.466], [2.147, 9.073, 19.066], [5.133, 2.52, 23.905], [10.375, 2.566, 21.952], [8.59, 5.377, 18.671], [5.133, 4.96, 23.969], [1.369, 0.111, 18.297], [10.374, 7.818, 21.964], [8.63, 7.775, 23.925], [8.794, 1.218, 15.9], [6.881, 2.564, 21.951], [3.62, 5.677, 13.568], [8.632, 1.154, 22.436], [6.99, 2.468, 19.818], [5.135, 6.403, 22.447], [6.884, 3.813, 23.538], [6.836, 1.286, 18.089], [8.009, 9.366, 19.228], [6.619, 4.054, 18.56], [4.933, 10.38, 17.477], [3.383, 9.07, 23.542], [6.885, 5.29, 22.155], [1.634, 10.216, 23.964], [10.293, 2.558, 19.954], [5.132, 10.216, 23.965], [1.63, 7.775, 23.917], [8.635, 4.962, 23.971], [5.219, 5.531, 17.944], [3.263, 2.512, 19.729], [6.883, 9.069, 23.545], [1.379, 3.72, 19.573], [1.633, 6.404, 22.447], [6.884, 0.036, 22.15], [3.38, 7.814, 21.962], [8.449, 6.573, 20.308], [3.056, 4.159, 15.244], [4.934, 3.005, 13.731], [7.478, 3.043, 14.305], [6.793, 9.414, 16.739], [10.425, 6.002, 17.99], [6.833, 2.902, 16.458], [1.401, 8.53, 14.966], [0.06, 6.197, 13.936], [1.944, 6.395, 20.159], [1.713, 4.219, 12.744], [2.994, 1.596, 14.544], [0.921, 8.029, 12.637], [3.759, 4.179, 18.782], [10.47, 7.318, 16.203], [1.854, 10.431, 14.815], [8.822, 1.208, 13.617], [10.371, 4.528, 13.12], [10.209, 3.326, 14.526], [10.282, 9.364, 17.429], [3.647, 9.598, 16.16], [8.305, 7.428, 15.905], [3.63, 7.537, 15.176]]}, "structure_after_r2SCAN": {"cell_angstrom": [10.5, 10.5, 29.0], "elements": "O Si Si Si O O O Si O O O Si Si O Si O Si Si Si O Si O O Si O O O Si Si O O O O O Si O O Si O O Si O O O O Si O O Si O O O O Si O Si O O O Si Si O O Si O O O O O O O O O O O O O O O Hf O O O Hf O O O Hf O O Hf O Hf O O O O Hf O O O Hf O O Hf O O Hf Hf Hf O O O Hf O Hf O O O O O Hf Hf Hf Hf O O O Hf Hf O O Hf O O O Hf Hf Hf O Hf O O O Y O O O O Y O O O O O Y O Y Nb Y Nb O O O O Y", "tags": "0011110000011011100100011010011000111010011111001101010011111000110111101221211111121212122121112112222112212112212122121212211112221222112122211111111111111111111111", "positions_angstrom": [[3.377, 3.662, 5.706], [4.443, 4.417, 6.69], [7.233, 6.64, 8.839], [6.682, 8.339, 12.911], [0.386, -0.09, 13.551], [5.93, 7.922, 14.308], [4.053, 10.207, 8.155], [3.452, 9.07, 7.152], [10.32, 10.194, 5.52], [0.429, 7.787, 6.803], [9.6, 4.135, 7.018], [6.363, 3.096, 13.034], [4.304, 0.419, 9.573], [0.727, 4.237, 5.062], [4.494, 1.181, 14.178], [3.627, 1.891, 9.692], [4.168, 9.456, 12.148], [1.226, 7.245, 8.151], [0.24, 4.218, 8.136], [5.236, 0.932, 15.586], [5.361, 7.169, 6.634], [0.87, 9.965, 7.975], [9.397, 2.346, 5.029], [9.558, 8.574, 9.877], [0.386, 1.463, 9.881], [4.699, 8.564, 6.248], [8.248, 2.079, 9.784], [9.644, 3.925, 5.431], [10.428, 0.563, 8.65], [7.582, 9.635, 13.113], [9.287, 10.058, 9.248], [4.219, 6.012, 6.567], [7.773, 5.666, 7.662], [6.551, 6.678, 5.642], [2.762, 5.086, 12.064], [5.846, 3.222, 9.941], [10.185, 3.867, 9.605], [0.819, 9.331, 6.475], [6.848, 1.949, 11.946], [2.749, 7.837, 7.99], [1.814, 3.294, 5.909], [8.354, 7.693, 9.263], [7.493, 7.022, 12.439], [5.399, 8.448, 11.886], [6.355, 4.592, 12.458], [6.604, 7.55, 15.775], [6.019, 4.172, 6.298], [0.948, 5.666, 8.248], [6.728, 1.93, 10.309], [5.923, 0.614, 9.808], [9.992, 1.498, 7.396], [9.686, 8.638, 11.462], [1.41, 1.772, 5.499], [4.245, 3.4, 9.701], [2.364, 9.515, 6.024], [7.235, 5.285, 6.152], [4.841, 0.154, 13.01], [3.604, 4.305, 10.885], [0.491, 7.883, 9.455], [9.721, 2.508, 10.356], [7.399, 5.605, 11.703], [4.112, 3.984, 8.215], [5.928, 7.349, 8.162], [10.37, 1.303, 5.815], [6.891, 5.793, 10.178], [9.716, 2.479, 11.957], [1.483, 3.366, 7.507], [2.919, 8.901, 13.042], [3.638, 9.995, 10.724], [8.866, 4.92, 11.83], [1.385, 3.193, 16.693], [8.346, 4.826, 5.036], [1.089, 0.436, 16.146], [3.181, 4.799, 21.926], [10.18, -0.452, 21.923], [8.391, 0.886, 20.124], [6.68, 7.326, 21.736], [4.926, 1.322, 20.042], [6.862, 6.158, 18.044], [3.232, 7.317, 19.601], [4.912, 8.618, 18.824], [1.34, 0.763, 19.963], [3.325, 6.234, 17.905], [10.181, 3.325, 23.312], [9.945, 0.973, 18.044], [8.429, 2.031, 23.683], [8.57, 3.4, 19.755], [1.43, 0.662, 22.205], [8.738, 3.395, 16.974], [4.93, 7.284, 23.691], [3.181, 3.324, 23.308], [4.996, 6.171, 20.027], [4.932, 0.661, 22.206], [1.961, 5.633, 15.938], [3.166, 0.648, 18.044], [5.315, 6.634, 16.236], [3.179, 2.072, 21.722], [8.365, 9.929, 17.443], [1.96, 6.344, 11.516], [1.434, 4.471, 23.742], [3.18, -0.454, 21.92], [8.43, 5.917, 22.223], [1.43, 2.031, 23.676], [4.8, 3.935, 16.163], [1.702, 4.886, 18.145], [8.431, 9.728, 23.739], [10.181, 4.801, 21.93], [6.726, 7.443, 19.629], [10.18, 8.581, 23.318], [10.169, 2.229, 16.3], [1.972, 8.615, 18.835], [4.931, 2.03, 23.678], [10.173, 2.076, 21.724], [8.42, 4.938, 18.484], [4.931, 4.47, 23.741], [1.217, -0.318, 18.114], [10.172, 7.328, 21.737], [8.428, 7.285, 23.698], [8.672, 0.83, 15.69], [6.679, 2.074, 21.723], [3.486, 5.417, 13.495], [8.43, 0.664, 22.208], [6.801, 2.022, 19.614], [4.933, 5.913, 22.219], [6.682, 3.323, 23.311], [6.666, 0.853, 17.885], [7.858, 8.901, 19.009], [6.445, 3.616, 18.355], [4.8, 10.003, 17.327], [3.181, 8.579, 23.315], [6.683, 4.799, 21.928], [1.432, 9.726, 23.736], [10.091, 2.117, 19.744], [4.93, 9.726, 23.737], [1.428, 7.285, 23.69], [8.432, 4.472, 23.743], [5.038, 5.109, 17.787], [3.07, 2.077, 19.528], [6.681, 8.579, 23.317], [1.178, 3.266, 19.36], [1.431, 5.914, 22.22], [6.682, -0.454, 21.923], [3.178, 7.324, 21.734], [8.267, 6.125, 20.104], [2.864, 3.779, 15.066], [4.862, 2.688, 13.583], [7.412, 2.796, 14.202], [6.623, 9.015, 16.566], [10.241, 5.576, 17.788], [6.69, 2.524, 16.296], [1.291, 8.182, 14.811], [-0.085, 5.948, 13.786], [1.759, 5.944, 19.943], [1.603, 3.972, 12.603], [2.888, 1.272, 14.37], [0.803, 7.804, 12.508], [3.589, 3.759, 18.634], [10.304, 6.937, 16.016], [1.776, 10.078, 14.662], [8.722, 0.873, 13.451], [10.262, 4.259, 13.022], [10.161, 3.061, 14.428], [10.118, 8.948, 17.201], [3.503, 9.251, 15.992], [8.124, 7.031, 15.715], [3.449, 7.137, 15.099]]}, "run_times": ["melt and quench of 2 cells with the learned potential PET-MAD, 64 runs (166 atoms): 2,129 to 5,341 s each on 4 vCPUs (AMD EPYC, Intel Xeon).", "r²SCAN relaxation, 128 runs (166 atoms): 112 to 781 s each on 16 vCPUs (AMD EPYC, Intel Xeon).", "HSE06 single point, 4 runs (166 atoms): 390 to 720 s each on 16 vCPUs (AMD EPYC, Intel Xeon)."]}